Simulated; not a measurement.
{"formula": "Y2ScAu6", "space_group": "C2/m", "property": "electric field gradients and quadrupole couplings", "method": {"name": "r²SCAN", "program": "dft", "known_error": "These runs use's own PAW data, which differ from the ground state's."}, "notes": ["The gradients are for atoms at rest. Vzz is the tensor's principal value of largest size. A coupling is the size of eQVzz/h, for the isotope's tabulated quadrupole moment Q (Stone, IAEA, INDC(NDS)-0833, 2021). A site's number counts its element's sites in the structure's order.", "Spin–orbit coupling is left out, which can move the gradients at and beside Au. In our tests it moved some heavy elements' by next to nothing, and Bi's in Bi₂Se₃ by over half."], "caution": "Some of these results are doubtful; see the notes after them.", "values": {"sites": {"Y": {"Vzz_1e21_V_per_m2": 1.72, "asymmetry": 0.59}, "Sc": {"Vzz_1e21_V_per_m2": 0.48, "asymmetry": 0.97, "isotope": "45Sc", "quadrupole_coupling_size_MHz": 2.54, "highest_NQR_line_MHz": 0.489}, "Au1": {"Vzz_1e21_V_per_m2": -12.0, "asymmetry": 0.22, "Vzz_axis": "at 38° to its shortest bond (to Au)", "isotope": "197Au", "quadrupole_coupling_size_MHz": 159, "highest_NQR_line_MHz": 80.1}, "Au2": {"Vzz_1e21_V_per_m2": -11.1, "asymmetry": 0.89, "Vzz_axis": "at 23° to its shortest bond (to Au)", "isotope": "197Au", "quadrupole_coupling_size_MHz": 146, "highest_NQR_line_MHz": 82.3}}}, "structure": {"cell": {"a": 5.162, "b": 15.876, "c": 5.146, "beta": 119.82}, "sites": [["Y", "4g", 0, 0.3351, 0], ["Sc", "2c", 0, 0, 0.5], ["Au", "4i", 0.3435, 0, 0.1735], ["Au", "8j", 0.1624, 0.1611, 0.3347]], "relaxed_in": "r²SCAN", "starting_structure": "a calculated one from the Alexandria database"}, "ground_state": {"method": "r²SCAN", "program": "dft", "energy_above_hull_meV_per_atom": 94, "magnetic_order": "none"}, "notes_on_the_results": {"notes": ["By Löwdin's projections in the DFT code, Au1's d orbitals hold 9.66 electrons, and dxy + dx²−y² − (dxz + dyz)/2 − dz² is +0.02, with z along the axis of Vzz; Au2's d orbitals hold 9.65 electrons, and dxy + dx²−y² − (dxz + dyz)/2 − dz² is +0.02, with z along the axis of Vzz. These counts move charge from anions to cations, so they compare only between sites with like neighbours, and to about 0.03 electron. A positive imbalance makes Vzz more positive, but uneven p orbitals, which aren't counted, often outweigh it.", "The gradient at Au1 and Au2 is less sure than the known error says. Those of linear gold(I) were 11 to 38% too small, and those of square-planar gold(III) up to 1.9 mm/s off, most of all where the measured one is near zero.", "At Y and Sc, a coarser mesh of k-points may change the gradient by up to a quarter, or by 0.04 × 10²¹ V/m² where it is small.", "Where the asymmetry is near 1, Vzz's sign and axis say little."]}, "run_times": {"this_property": ["r²SCAN single point with electric field gradients (9 atoms, 2,187 k-points): 2.1 min on 16 vCPUs (Intel Xeon).", "r²SCAN single point with electric field gradients on a coarser k-mesh as a check (9 atoms, 1,029 k-points): 3.1 min on 4 vCPUs (Intel Xeon).", "r²SCAN single point (9 atoms, 480 k-points): 19 s on 16 vCPUs (Intel Xeon).", "Together these used 51 vCPU-minutes."]}}